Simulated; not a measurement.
{"formula": "Bi3SbAs4", "space_group": "Pm-3m", "property": "orbital make-up of the electronic states", "method": {"name": "r²SCAN+rVV10, with Löwdin's projections of the states", "program": "our DFT code", "known_error": "In our tests on 61 crystals, our DFT code and VASP agreed within 0.05 eV on a centre and 1 point on a share nine times in ten, but another choice of orbitals often changes a share by 10 to 60% of itself, and typically moves a centre by 0.1 eV, or by 0.3 for an early metal's d and 0.7 for a metal's p."}, "notes": ["Our DFT code projects the states on free atoms' orbitals, made orthogonal by Löwdin's method, and our own script averages over energy, so counts and shares are approximate.", "A shell's centre is the mean energy of the middle 80% of its filled states, over all its element's atoms, and its marks are the means around their 10% and 90% points. Its count includes its share of the bonds, so a formally empty shell has one too.", "Energies are from the Fermi level, and states are counted down to −17 eV. A shell may have gaps between its marks, so its centre is a mean and needn't be a level. Weight in a distant band can pull a mark far out, and the centre too.", "Densities of states are of both spins, and are converged to about 5%, except beside narrow peaks and in dips. Those at the Fermi level are averaged over about 0.1 eV, so beside a steep edge they take in its tail.", "The rest of the states lies in shells that aren't named, such as most elements' outer s, or in no orbital, as between the atoms.", "These states are calculated without spin–orbit coupling, which would split Bi 6p and Sb 5p."], "structure": {"cell": {"a": 5.92}, "sites": [["Bi", "3c", 0, 0.5, 0.5], ["Sb", "1a", 0, 0, 0], ["As", "1b", 0.5, 0.5, 0.5], ["As", "3d", 0.5, 0, 0]], "relaxed_in": "r²SCAN+rVV10", "starting_structure": "a calculated one from the Alexandria database"}, "values": {"filled_shells": {"Bi 6s": {"electrons_per_atom": 1.9, "centre_eV": -10.93, "lower_mark_eV": -13.4, "upper_mark_eV": -4.6}, "Bi 6p": {"electrons_per_atom": 2.6, "centre_eV": -3.84, "lower_mark_eV": null, "upper_mark_eV": -1.2}, "Sb 5s": {"electrons_per_atom": 1.8, "centre_eV": -8.96, "lower_mark_eV": -11.9, "upper_mark_eV": -3.1}, "Sb 5p": {"electrons_per_atom": 2.8, "centre_eV": -3.52, "lower_mark_eV": null, "upper_mark_eV": -1.1}, "As 4s": {"electrons_per_atom": 1.8, "centre_eV": -10.63, "lower_mark_eV": -13.1, "upper_mark_eV": -5.7}, "As 4p": {"electrons_per_atom": 3.6, "centre_eV": -2.9, "lower_mark_eV": -7.5, "upper_mark_eV": -0.7}}, "states_at_the_fermi_level_per_eV_per_atom": 0.12, "mean_states_per_eV_per_atom_in_ranges_from_the_fermi_level": {"−1.5 to 0 eV": 0.48, "−0.3 to 0 eV": 0.23, "0 to 0.3 eV": 0.16, "0 to 1.5 eV": 0.42}, "shares_at_the_fermi_level_percent": {"As 4p": 41, "Sb 5p": 23, "Bi 6p": 21, "Bi 6s": 5, "As 4s": 4, "Sb 5s": 3, "the rest": 3}, "states_at_the_fermi_level_per_eV_per_atom_of_its_element": {"Bi 6s": 0.017, "Bi 6p": 0.067, "Sb 5s": 0.024, "Sb 5p": 0.22, "As 4s": 0.01, "As 4p": 0.096}}, "ground_state": {"method": "r²SCAN+rVV10", "program": "our DFT code", "energy_above_hull_meV_per_atom": 65, "magnetic_order": "none"}, "notes_on_the_results": {"notes": ["Part of Bi 6p lies far down, among the s bands, which pull its lower mark down to −10.1 eV, so that isn't given as a value.", "Part of Sb 5p lies far down, among the s bands, which pull its lower mark down to −9.2 eV, so that isn't given as a value.", "Within 1.5 eV of the Fermi level the density of states, per eV and atom and averaged over about 0.1 eV, is highest (0.67) at −0.35 eV. Within 1.5 eV of the Fermi level it is lowest (0.11) at +0.05 eV."]}, "run_times": {"this_property": ["Our DFT code, r²SCAN+rVV10 single point with density of states (8 atoms, 6×6×6 k-mesh, 11×11×11 k-mesh for the density of states): 28 s on 4 vCPUs (AMD EPYC)."]}}